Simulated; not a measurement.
{"formula": "InGaAlSb3", "space_group": "Imm2", "property": "surface energy and band edges", "of": {"face": "(1 0 1)", "terminations": ["Sb, with In at 0.39 Å beneath it as cut", "Al, with Sb at 0.34 Å beneath it as cut"]}, "method": {"name": "r²SCAN+rVV10 on a slab", "program": "dft"}, "notes": ["The cut breaks 2.3 Al–Sb (2.68 Å), 2.3 Ga–Sb (2.66 Å) and 2.3 In–Sb (2.80 Å) bonds per nm², for the two new faces together.", "The slab's two sides differ, so its energy and stress are their means, and any pair of numbers is in the order of the terminations.", "The slab is bare and stoichiometric. A learned potential (PET-OMat) chose its cut.", "The values leave out spin–orbit coupling.", "The remaining notes are on the crystal's structure and ground state.", "Without spin–orbit coupling, a narrow gap in r²SCAN+rVV10 of a compound of Sb, Te, Hg or Tl can be too wide as well as too narrow.", "With spin–orbit coupling a gap in r²SCAN+rVV10 is usually too narrow, so it needn't be nearer the real one than the gap without."], "caution": "Some of these results are doubtful; see the notes after them.", "values": {"mean_surface_energy_J_per_m2": null, "ionisation_energy_eV": null, "electron_affinity_eV": null}, "structure": {"cell": {"a": 4.417, "b": 4.424, "c": 18.834}, "sites": [["In", "2a", 0, 0, 0], ["Ga", "2a", 0, 0, 0.3305], ["Al", "2a", 0, 0, 0.6705], ["Sb", "2b", 0, 0.5, 0.2509], ["Sb", "2b", 0, 0.5, 0.5911], ["Sb", "2b", 0, 0.5, 0.9095]], "relaxed_in": "r²SCAN+rVV10", "starting_structure": "a calculated one from the Materials Project", "slab": {"atoms": 36, "thickness_A": 25.8, "surface_cell": {"a": 4.42, "b": 9.92, "gamma": 102.9}}}, "ground_state": {"method": "r²SCAN+rVV10", "program": "dft", "energy_above_hull_meV_per_atom": 13, "magnetic_order": "none"}, "notes_on_the_results": {"notes": ["As cut, the slab has an electric field inside, from a polar cut or from charge that passes between its sides, and it wasn't relaxed. Another termination of this face needn't have one. Such a field tilts a slab's levels, and makes its energy depend on its thickness. So its figures are unreliable, and none is given as a value."], "on_the_method": {"known_error": "None applies, since it gives no value."}}, "run_times": {"this_property": ["The learned potential PET-OMat, first guess at the structure, which DFT may not use (6 atoms): 8 s on 4 vCPUs (AMD EPYC).", "The learned potential PET-OMat, screening and relaxations of candidate slabs, 5 runs (at most 128 atoms): from 24 s (1 face) to 2.6 min (15 faces) on 16 vCPUs, summing to 5.3 min.", "r²SCAN+rVV10 relaxation in a fixed cell, 7 runs (cell with vacuum): from 23 s (24 atoms, 16 k-points, 4 steps) to 1.9 min (36 atoms, 45 k-points, 6 steps) on 16 vCPUs (AMD EPYC), summing to 7.9 min.", "r²SCAN+rVV10 single point, 25 runs: from 12 s (12 atoms, 100 k-points) to 3.0 min (36 atoms, 78 k-points, cell with vacuum) on 16 vCPUs (AMD EPYC), summing to 29 min.", "r²SCAN+rVV10 single point, 5 runs: from 17 s (6 atoms, 168 k-points) to 28 s (30 atoms, 4 k-points, cell with vacuum) on 4 vCPUs (AMD EPYC), summing to 1.9 min.", "r²SCAN+rVV10 single point with band energies, 2 runs (cell with vacuum): 56 s (36 atoms, 25 k-points, bands at 20 k-points) and 2.4 min (48 atoms, 14 k-points, bands at 15 k-points) on 16 vCPUs (AMD EPYC).", "r²SCAN+rVV10 single point with band energies, 2 runs (6 atoms, bands at 1 k-point): 13 s (72 k-points) and 15 s (147 k-points) on 4 vCPUs (AMD EPYC).", "HSE06 single point with band energies (6 atoms, 72 k-points, bands at 2 k-points): 33 s on 16 vCPUs (Intel Xeon).", "HSE06 single point, 3 runs (cell with vacuum): from 8.6 min (24 atoms, 9 k-points) to 22 min (30 atoms, 4 k-points) on 16 vCPUs (AMD EPYC), summing to 47 min.", "Together these used 25 vCPU-hours.", "These runs were for 7 cuts of its faces together."]}}